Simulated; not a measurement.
{"formula": "Ac2Pu2O7", "space_group": "Fd-3m", "property": "Bader charges", "method": {"name": "r²SCAN+U (U = 1 eV on Pu), with Bader's analysis of the density", "program": "our DFT code", "known_error": "In our tests on over 100 crystals, our DFT code's and VASP's mean charges of an element differed by 0.01 e in the median, and by about 0.3 e at most, in perchlorates, where our DFT code's match a calculation with all the electrons."}, "notes": ["Sites are numbered by element in the order of the structure's list, and are given only where an element's atoms differ by 0.05 e or more.", "A Bader charge is not an oxidation state: in a salt it's usually smaller, and in an alloy it also counts how the atoms share the space.", "Our own script averages the atoms' charges, and gives any maximum of the density on a bond between two like atoms of a non-metal or metalloid to those atoms.", "The values leave out spin–orbit coupling.", "The remaining notes are on the crystal's structure and ground state.", "With spin–orbit coupling a gap in r²SCAN+U is usually too narrow, so it needn't be nearer the real one than the gap without.", "r²SCAN+U can choose the wrong magnetic order, or give one to a crystal that really has none."], "caution": "The crystal's structure or ground state is in some doubt; see the notes after the results.", "structure": {"origin_choice": 2, "cell": {"a": 11.361}, "sites": [["Ac", "16c", 0, 0, 0], ["Pu", "16d", 0.5, 0.5, 0.5], ["O", "8a", 0.125, 0.125, 0.125], ["O", "48f", 0.4121, 0.125, 0.125]], "relaxed_in": "r²SCAN+U (U = 1 eV on Pu)", "starting_structure": "a calculated one from the Alexandria database"}, "values": {"mean_charges_e": {"Ac": 2.29, "Pu": 2.43, "O": -1.35}, "charges_of_unlike_sites_e": {"O1": -1.47, "O2": -1.33}, "mean_basin_volumes_Å3": {"Ac": 21.7, "Pu": 16.7, "O": 15.2}}, "ground_state": {"method": "r²SCAN+U", "program": "our DFT code", "energy_above_hull_meV_per_atom": 0, "magnetic_order": "ferromagnetic"}, "notes_on_the_results": {"notes": ["The remaining notes are on the crystal's structure and ground state.", "The ground state's moments on plutonium are the spins alone, without the orbital moments that spin–orbit coupling brings. The real moments on plutonium, and their order, may be quite different, or they may vanish.", "An order of the f orbitals shifts atoms by up to 0.03 Å, which is averaged out in the structure that is given."]}, "run_times": {"this_property": ["Our DFT code, r²SCAN+U single point with Bader charges (22 atoms, 128 k-points, spin-polarised): 90 s on 16 vCPUs (Intel Xeon)."]}}